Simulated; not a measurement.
{"formula": "MnPt3O8", "space_group": "R-3m", "property": "relaxed structure and formation energy", "method": {"name": "r²SCAN+rVV10", "program": "our DFT code", "known_error": "On layered crystals in our tests, it missed measured formation enthalpies by 0.08 eV per atom and volumes by 1.9% on average. Its competing phases and elements may have used any of our builds. Put on one zero, their energies agreed within 0.13 meV per atom in nine of ten, but about one magnetic run in fifty ended in another state."}, "notes": ["A learned potential took the relaxation's first steps, and DFT finished it. No distortion of lower symmetry was looked for, except any that an order of spins or orbitals brings, so the crystal may be unstable against one.", "The values with spin–orbit coupling rest on a further run, with no atom moved and the spins started along c. All the others leave it out. In our tests on six compounds, our DFT code and VASP differed by 0.01 eV per atom on average in the coupling's effect on the formation energy.", "The hull is built from a list of measured and predicted phases of these elements, in the same method. Most of those were relaxed by a learned potential and then loosely by DFT, which in a few left the potential's cell as it was.", "In our tests the cohesive energies of 22 transition metals missed by 0.4 eV per atom on average, and a compound carries its elements' errors in proportion.", "A label such as O1 counts that element's sites, in the structure's order.", "Our list of phases has no other structure of this formula, so none was compared.", "A non-collinear magnetic order, of which none was calculated, may be lower.", "Its gap is called direct or indirect in the zone of the magnetic cell, which is twice as large as the crystal's primitive cell and folds its bands.", "Without a U, the gap in r²SCAN+rVV10 of a compound with moments on an open d shell can be several times too narrow.", "r²SCAN+rVV10 can choose the wrong magnetic order, or give one to a crystal that really has none."], "structure": {"cell": {"a": 6.107, "c": 12.782}, "sites": [["Mn", "3a", 0, 0, 0], ["Pt", "9e", 0.5, 0, 0], ["O", "6c", 0, 0, 0.2579], ["O", "18h", 0.16, 0.84, 0.0729]], "relaxed_in": "r²SCAN+rVV10", "before_relaxation": {"source": "a calculated one from the Alexandria database", "space_group": "R-3m", "cell": {"a": 6.228, "c": 14.667}, "sites": [["Mn", "3a", 0, 0, 0], ["Pt", "9e", 0.5, 0, 0], ["O", "6c", 0, 0, 0.267], ["O", "18h", 0.1625, 0.8375, 0.0646]]}}, "values": {"formation_energy_eV_per_atom": -0.915, "energy_above_hull_meV_per_atom": 108, "cohesive_energy_eV_per_atom": 4.63, "band_gap_eV": 1.6, "gap_is_direct": false, "least_direct_gap_eV": 1.68, "density_g_per_cm3": 9.27, "volume_Å3_per_atom": 11.47, "magnetic_order": "antiferromagnetic", "kind_of_order_is_decided_in_this_method": true, "net_moment_μB_per_formula_unit": 0.0, "formation_energy_with_spin_orbit_eV_per_atom": -0.935, "band_gap_with_spin_orbit_eV": 1.55, "dimensions_of_bonding": 2, "is_polar": false, "nearest_neighbours_Å": {"Mn–O": 1.93, "Pt–O": 2.01}, "neighbours": {"Mn": "6 O at 1.93 Å [MnO₆ octahedron, angles 81 to 99°]", "Pt": "6 O (2 at 2.01 and 4 at 2.03 Å) [PtO₆ octahedron, angles 77 to 103°]", "O1": "3 Pt at 2.01 Å", "O2": "1 Mn at 1.93 Å and 2 Pt at 2.03 Å"}, "shortest_distances_of_other_pairs_Å": {"Mn–Pt": 3.05, "Pt–Pt": 3.05}, "lowest_mixture_of_other_formulas": [{"formula": "PtO2", "space_group": "Pnnm", "share_of_atoms": 0.75, "formation_energy_eV_per_atom": -0.671, "structure_is_from": "the Materials Project"}, {"formula": "MnO2", "space_group": "P4_2/mnm", "share_of_atoms": 0.25, "formation_energy_eV_per_atom": -2.078, "structure_is_from": "the Materials Project"}], "energy_above_that_mixture_meV_per_atom": 108}, "notes_on_the_results": {"notes": ["Through its 6 O, Mn shares edges with 6 Pt. Through its 6 O, Pt shares edges with 2 Mn and 4 Pt.", "The strongest bonds, judged by their lengths, form layers, and the shortest contact between those is O–O at 2.91 Å.", "The formation energy is relative to antiferromagnetic δ-Mn (lower in r²SCAN+rVV10 than its usual form), fcc Pt and O₂ molecules."]}, "run_times": {"relaxation_and_ground_state": ["The learned potential PET-OMat, first guess at the structure, which DFT may not use (12 atoms): 12 s on 4 vCPUs (AMD EPYC).", "Our DFT code, r²SCAN+rVV10 single point, 7 runs: from 7 s (12 atoms, 50 k-points, light settings) to 12 s (12 atoms, 5×5×5 k-mesh, spin-polarised, light settings) on 4 vCPUs (AMD EPYC), summing to 72 s.", "Our DFT code, r²SCAN+rVV10 single point, 5 runs (24 atoms, spin-polarised, light settings): from 6 s (32 k-points) to 12 s (64 k-points) on 16 vCPUs (AMD EPYC), summing to 42 s.", "Our DFT code, r²SCAN+rVV10 relaxation, 5 runs (spin-polarised): from 8 s (12 atoms, 4×4×4 k-mesh, 2 steps) to 28 s (24 atoms, 200 k-points, 4 steps) on 16 vCPUs (AMD EPYC), summing to 64 s.", "Our DFT code, r²SCAN+rVV10 single point with band energies, 4 runs (24 atoms, spin-polarised): from 9 s (24 k-points, bands at 11 k-points) to 40 s (200 k-points, bands at 30 k-points) on 16 vCPUs (AMD EPYC), summing to 2.0 min.", "Our DFT code, r²SCAN+rVV10+SOC single point with band energies (24 atoms, 24 k-points, bands at 11 k-points): 2.1 min on 16 vCPUs (AMD EPYC).", "Together these used 99 vCPU-minutes."]}}